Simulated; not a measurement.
{"material": "amorphous GeO₂", "nominal_atomic_percent": {"Ge": 33.33, "O": 66.67}, "how_its_cells_were_made": "The learned potential PET-MAD-S 1.6 cooled 6 melts of about 99 atoms (starting temperature 3300 to 3700 K) at 73 to 82 K/ps, with its pressure corrected to DFT's, to 45% of their starting temperature, and then to 300 K in a few ps. VASP, in r²SCAN+rVV10 without spin, then relaxed each glass's atoms and volume at 0 K. Springs kept the hot anions from pairing. So fast a quench leaves more disorder than a real glass has, and the composition may really crystallise or unmix.", "cell": "Number 4 of 6. One cell's values scatter about the glass's.", "atoms_in_the_cell": {"Ge": 33, "O": 66}, "structure": {"method": "A learned potential's quench, last relaxed in r²SCAN+rVV10 by our DFT code.", "cubic_cell_side_angstrom": 11.751, "positions_angstrom": {"Ge": [[5.86, 1.25, 9.45], [8.88, 11.4, 2.94], [6.17, 0.38, 4.64], [9.54, 11.6, 7.45], [7.39, 2.35, 7.05], [10.3, 2.6, 11.57], [2.51, 0.78, 1.12], [4.04, 2.07, 3.34], [2.14, 5.54, 1.29], [1.45, 8.86, 4.55], [5.46, 9.99, 8.97], [0.13, 1.69, 7.7], [6.78, 8.09, 0.94], [4.05, 9.88, 0.2], [0.06, 4.56, 6.94], [11.06, 5.3, 1.12], [10.42, 9.99, 4.95], [6.31, 5.9, 3.06], [1.2, 8.64, 1.27], [1.42, 2.48, 10.32], [2.57, 1.23, 6.01], [9.95, 8.26, 0.11], [3.98, 10.17, 6.22], [8.54, 9.67, 9.64], [11.21, 3.97, 3.83], [4.14, 3.64, 9.79], [3.63, 5.16, 4.11], [3.12, 4.26, 7.05], [10.79, 7.04, 5.73], [5.3, 5.46, 0.27], [11.55, 1.2, 2.34], [8.57, 4.6, 5.09], [8.11, 0.51, 11.52]], "O": [[1.03, 6.91, 1.15], [8.09, 0.01, 1.44], [6.23, 6.86, 11.54], [6.35, 1.65, 5.83], [6.86, 9.16, 9.68], [3.27, 2.24, 1.78], [0.56, 7.37, 4.87], [5.47, 9.25, 1.03], [10.22, 0.71, 3.33], [10.12, 6.55, 0.35], [8.75, 2.06, 11.02], [7.68, 11.45, 4.18], [11.01, 0.3, 8.28], [8.03, 3.91, 6.6], [1.57, 4.52, 7.8], [5.23, 10.75, 5.15], [6.51, 2.61, 8.55], [0.4, 10.22, 4.87], [0.86, 4.51, 0.65], [2.48, 9.07, 0.18], [4.72, 9.28, 7.55], [10.91, 3.16, 7.5], [8.58, 1.26, 7.65], [0.84, 1.44, 6.11], [4.26, 4.58, 8.33], [4.76, 6.42, 3.69], [11.48, 2.95, 10.33], [9.74, 8.49, 10.13], [5.52, 1.17, 3.22], [9.95, 3.97, 0.82], [2.29, 5.18, 3.0], [1.55, 1.82, 8.71], [2.55, 3.8, 10.52], [5.41, 4.24, 10.81], [3.05, 11.52, 6.85], [9.61, 3.42, 4.31], [7.09, 7.35, 2.5], [9.87, 11.41, 5.77], [1.77, 1.13, 11.36], [10.87, 1.23, 0.73], [4.44, 3.62, 4.0], [3.22, 5.43, 5.77], [2.97, 1.09, 4.32], [6.44, 0.66, 11.0], [3.8, 11.38, 1.04], [11.12, 6.14, 7.21], [0.34, 2.73, 2.98], [7.1, 4.93, 4.24], [5.99, 4.8, 1.73], [10.07, 8.61, 5.96], [11.06, 5.42, 2.86], [1.22, 0.18, 2.16], [8.34, 8.83, 0.62], [3.62, 5.95, 0.49], [0.41, 4.42, 5.23], [5.89, 11.6, 8.41], [8.82, 10.12, 7.99], [3.46, 2.61, 6.58], [8.97, 11.08, 10.58], [9.66, 9.85, 3.36], [11.32, 9.17, 0.8], [4.28, 10.09, 10.24], [9.46, 6.11, 5.06], [2.95, 8.99, 5.43], [4.27, 1.89, 9.78], [1.86, 8.95, 2.85]]}}, "density": {"method": "The volume that VASP's r²SCAN+rVV10 gave after the learned potential's quench.", "known_error": "It was 4% from the measured density (root mean square) in 45 oxide glasses and dense films.", "g_per_cm3": 3.53}, "thermal_conductivity": {"method": "Calculated by the harmonic theory of Allen and Feldman, in r²SCAN+rVV10 without spin, by our plane-wave PAW DFT code. That relaxed the cell's atoms again at its volume, to 0.003 eV/Å, and found its force constants by perturbation theory, at 500 eV and Γ. They were interpolated to 4×4×4 wavevectors, with the long-ranged forces of the Born charges. A mode's diffusivity sums its couplings to the others by the heat flux, and we gave that sum's delta function a Gaussian's standard deviation of 1.1 meV, which is four spacings of the lower half of the modes. The modes have Bose–Einstein statistics, and the structure is frozen at every temperature. Anharmonicity, the long free paths of sound waves, any electrons' heat and a film's interfaces are left out.", "known_error": "It usually reads low, and it failed its check on films. For about 55 bulk oxide glasses at room temperature, it gave a median 0.8 of the measured value, and 0.65 to 1.1 for eight in ten. About a quarter of those were measured as diffusivities, which we multiplied by our own heat capacities. For 19 oxide and nitride films the median was 0.8 too, but that range was 0.5 to 1.6, and it predicted the changes between one laboratory's films no better than assuming none. In–Zn and In–Ga–Zn oxides read 0.45 to 0.75, and no oxide of Hf or Zr could be checked. Other temperatures are nearly unchecked, and the cold values can be much lower still, as Si₃N₄'s was at 100 K.", "at_300_k_w_per_m_k": 0.553, "along_x_y_and_z_at_300_k_w_per_m_k": [0.628, 0.489, 0.542], "by_temperature_w_per_m_k": {"100 K": 0.355, "150 K": 0.443, "200 K": 0.494, "250 K": 0.528, "300 K": 0.553, "400 K": 0.587, "500 K": 0.607, "600 K": 0.619}}, "dielectric_response": {"method": "Perturbation theory in r²SCAN+rVV10 by our DFT code, on a shifted 2×2×2 mesh, with the ions' part from the harmonic modes at Γ. One soft mode can dominate that part in a cell.", "known_error": "These weren't themselves checked against measurements. In 356 oxide cells both constants were a median 2% above those of a method in VASP, whose static constant erred by about 25% against measured oxides. That one was 1.6 to 1.8 times too high for five of nine films with much La or Zr, and only 0.4 to 0.6 of the four highest measured constants, those of Nb₂O₅, SrTa₂O₆, LaLuO₃ and a bismuth borate.", "electronic_dielectric_constant": 2.57, "static_dielectric_constant": 5.29, "mean_born_charges_e": {"Ge": 3.27, "O": -1.64}}, "run_times": ["r²SCAN+rVV10 relaxation, perturbation theory with a field and Allen–Feldman sums in our DFT code (99 atoms): 602 s on 16 vCPUs (AMD EPYC)."]}